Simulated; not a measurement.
{"material": "amorphous B₁O₁.₀₉N₀.₂₇ on monolayer MoS₂", "family": "amorphous insulators on monolayer channels", "design": {"channel": "MoS2", "host": "B", "guest": null, "share": 0.5, "nitrogen": 0.2}, "what": "band alignment of amorphous B₁O₁.₀₉N₀.₂₇ and monolayer MoS₂, as the mean of 16 stacks", "method": "A stack is periodic, with one perfect trigonal prismatic sheet of 12 formula units between the two faces of a film of the insulator. The film was melted and quenched alone by the learned potential PET-MAD, with every mass set to 25 u, and four hydrogens on each face, which extra anions balance (two H₂O in an oxide). Restraints kept it within 21 Å, the anions apart, and each hydrogen on an anion near its face. That potential, with D3's dispersion, laid the sheet on the film and set the stack's height. Then r²SCAN+rVV10 relaxed its atoms for up to about eight steps at Γ, and r²SCAN at one other k-point lined up the sheet and the film's middle by the potentials at their atoms. The insulator's edges are medians over 6 cells of the glass alone, which PET-MAD quenched and r²SCAN relaxed. They are from PBE0 with 1/ε∞ of exact exchange, in one snapshot of PET-MAD's zero-point and 300 K vibrations. The sheet is cut from the 2H crystal, as r²SCAN+rVV10 relaxes that. Its edges are the free sheet's in HSE06, each moved as spin–orbit coupling moves r²SCAN's. The code is our DFT code, but for the crystal, the spin–orbit shifts and the glass's ε∞, which are VASP's. The optical permittivity is from r²SCAN in VASP.", "check_against_measurements": {"summary": "This method failed its check, against 20 barriers for holes by photoemission on MoS₂ and WS₂ of one or more layers. A change of insulator was 1.31 eV off (root mean square), where 0.5 was allowed and predicting no change gives 1.28. The values were 1.0 eV off, and the worst, one each of TiO₂ and ZnO, 2.5 eV. Three changes of channel on silica were 0.95 eV off, against 0.57. Six conduction edges by internal photoemission were from 0.4 eV too low to 1.4 eV too high. These figures are from before hydrogen was tethered to the anions in the melt. The channel's gap, which the barrier for electrons subtracts, is unchecked, as are the density, the permittivity and the bonds.", "properties": {}}, "caveats": ["The barriers rest on the dipoles of the film's faces, which the potential and the assumed amount of hydrogen set, and the standard errors leave that out. The potential feels no long-range field, and nothing keeps a film unpolarised. So a stack's barriers are for the film's middle, between faces whose own can differ by 2 eV. An insulator that is grown on a sheet may meet it quite differently, and its screening of the sheet's gap isn't included.", "A stack has a gap if r²SCAN gives it over 0.3 eV at its one k-point. The others are averaged in, and the mean is unsound if they are the majority.", "By our own rule, a cell is partly crystallised if its cations' strongest Bragg peak is over half a perfect crystal's. Glassy ones have 0.15 to 0.4 of it, and some lie between.", "The hybrid's gaps of these glasses can miss those of real films by about 2 eV either way. Silica's is 9.9 eV against a measured 8.9 (Afanas'ev and Stesmans, 2000).", "The quick quench leaves defects in some films, such as molecules of water, or silicon with under four anions."], "percent_of_stacks_with_a_gap": 93.75, "channel_gap_ev": 2.088, "values": {"electron_barrier_ev": 3.092, "hole_barrier_ev": 3.188, "insulator_gap_ev": 8.368, "density_g_cm3": 1.68, "optical_permittivity": 2.234}, "standard_errors_of_sampling": {"electron_barrier_ev": 0.225, "hole_barrier_ev": 0.2, "insulator_gap_ev": 0.214, "density_g_cm3": 0.041, "optical_permittivity": 0.045}, "standard_deviation_between_stacks_ev": 0.675, "with_the_glass_edges_from": {"r2scan": {"electron_barrier_ev": 2.145, "hole_barrier_ev": 1.068}, "hse06": {"electron_barrier_ev": 2.372, "hole_barrier_ev": 1.788}, "dielectric_dependent_pbe0_at_rest": {"electron_barrier_ev": 3.328, "hole_barrier_ev": 3.345}}, "partly_crystallised_but_counted_with_the_rest": {"stacks": "0 of 16", "cells_of_the_glass": "0 of 6"}, "estimate_for_four_sheets": {"how": "No such stack was calculated. Four free sheets' edges are placed by the potentials at their outermost sheet's atoms, in the monolayer's line-up. They are from a 6×6 k-mesh, which can widen the gap by about 0.1 eV.", "electron_barrier_ev": 3.1, "hole_barrier_ev": 3.728, "channel_gap_ev": 1.541}, "definitions": "The barrier for holes is the channel's valence edge less the insulator's, and that for electrons is the insulator's conduction edge less the channel's. By our own rule, the glass's valence edge passes over one filled level for every 20 anions, which in oxides usually puts it 0.2 to 0.7 eV under the highest, and with nitrogen can put it further. Its conduction edge passes over up to as many empty levels that are spread over fewer than ten atoms.", "run_times": ["r²SCAN and HSE06 on the channel in our DFT code, 2 runs (3 to 12 atoms): 8 to 30 s each on 16 vCPUs (AMD EPYC, Intel Xeon).", "melt, quench and vibrations of the glass with PET-MAD, 6 runs (137 atoms): 1,628 to 3,449 s each on 4 vCPUs (AMD EPYC, Intel Xeon).", "r²SCAN relaxation of the glass in our DFT code, 6 runs (137 atoms): 357 to 791 s each on 16 vCPUs (AMD EPYC, Intel Xeon).", "levels of the glass in our DFT code, once with HSE06 and twice with dielectric-dependent PBE0, 6 runs (137 atoms): 206 to 301 s each on 16 vCPUs (AMD EPYC).", "melt and quench of the film with PET-MAD, 16 runs (163 atoms): 1,850 to 3,178 s each on 4 vCPUs (AMD EPYC).", "relaxation of the sheet on the film with PET-MAD and D3, 16 runs (199 atoms): 278 to 2,195 s each on 4 vCPUs (AMD EPYC, Intel Xeon).", "r²SCAN+rVV10 relaxation of the stack in our DFT code, 16 runs (199 atoms): 59 to 230 s each on 16 vCPUs (AMD EPYC, Intel Xeon)."]}